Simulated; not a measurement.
{"formula": "LiSr3RuO6", "space_group": "R-3c", "property": "surface energy and band edges", "of": {"face": "(1 0 -1 1)", "termination": "half a plane of LiSr, with O at 0.19 Å beneath it as cut"}, "method": {"name": "r²SCAN on a slab, with HSE06 for the band edges that are marked so", "program": "dft", "known_error": "Magnets with a gap are untested, and on ten faces of other crystals ionisation energies were on average 0.8 eV too low in r²SCAN and 0.4 eV off in HSE06, and up to 1.7 and 1.1 too low."}, "notes": ["The slab was started in the crystal's magnetic order, and no other was tried at the face.", "The band edges are the crystal's own, and leave out the face's states in the gap.", "The moments are sizes, for each element's outermost atoms, however deep those lie. Each is within a sphere whose radius is about 0.4 of its atom's shortest bond, so a change in that bond at the face changes the value by that alone.", "The cut leaves half of one plane on each side, and a face that ends in a whole plane can have very different values.", "The cut breaks 22.4 Sr–O (2.49 to 2.77 Å), 6.7 Li–O (2.26 Å) and 4.5 Ru–O (1.96 Å) bonds per nm², for the two new faces together.", "The slab's atoms weren't shaken in DFT, so any distortion that orders the orbitals at the face may have been missed. In our tests with a U on six faces whose ions have a choice of orbitals, shaking lowered two surface energies, by 12 and 23%.", "The slab is bare and stoichiometric. A learned potential (PET-OMat) chose its cut and starting positions, from which r²SCAN relaxed it, with its middle held. A reconstruction may have been missed.", "The remaining notes are on the crystal's structure and ground state.", "r²SCAN can choose the wrong magnetic order, or give one to a crystal that really has none."], "caution": "Some of these results are doubtful; see the notes after them.", "structure": {"cell": {"a": 9.643, "c": 11.088}, "sites": [["Li", "6a", 0, 0, 0.25], ["Sr", "18e", 0.3587, 0, 0.25], ["Ru", "6b", 0, 0, 0], ["O", "36f", 0.0216, 0.1739, 0.395]], "relaxed_in": "r²SCAN", "starting_structure": "a calculated one from the Materials Project", "slab": {"atoms": 132, "thickness_A": 20.0, "surface_cell": {"a": 9.25, "b": 9.64, "gamma": 90.0}}}, "values": {"surface_energy_J_per_m2": 1.45, "ionisation_energy_eV": 4.31, "electron_affinity_eV": 2.69, "ionisation_energy_hse06_eV": 5.28, "electron_affinity_hse06_eV": 2.36, "gap_at_face_eV": 1.23, "filled_surface_states_above_valence_top_eV": 0.39, "tensile_surface_stress_averaged_over_directions_N_per_m": -1.4, "outer_atoms_move_out_from_slab_middle_A": {"Sr": -0.03, "Li": -0.41}, "moment_within_spheres_of_topmost_atoms_μB": {"Ru": 1.35}, "their_moment_within_spheres_in_the_crystal_μB": {"Ru": 1.57}}, "ground_state": {"method": "r²SCAN", "program": "dft", "energy_above_hull_meV_per_atom": 0, "magnetic_order": "antiferromagnetic"}, "notes_on_the_results": {"notes": ["Relaxing forms new Li–O bonds of 1.72 Å in place of severed ones.", "It moves O atoms by up to 1.3 Å, so the values are of a face that has rearranged, and may no longer end as it was cut.", "Another cut of this face, which the learned potential puts about as low or lower, wasn't calculated to the end or failed a check.", "The remaining notes are on the crystal's structure and ground state.", "Without a U, the gap in r²SCAN of a compound with moments on an open d shell can be several times too narrow.", "The ground state leaves out spin–orbit coupling, which is strong on Ru, and can change or remove the moments, and with them the order and any gap."]}, "run_times": {"this_property": ["The learned potential PET-OMat, first guess at the structure, which DFT may not use (22 atoms): 14 s on 4 vCPUs (AMD EPYC).", "The learned potential PET-OMat, screening and relaxations of candidate slabs, 4 runs: from 1.8 min (at most 200 atoms, 2 faces) to 6.1 min (at most 96 atoms, 10 faces) on 16 vCPUs, summing to 12 min.", "r²SCAN relaxation in a fixed cell (66 atoms, 6 k-points, spin-polarised, cell with vacuum, 6 steps): 6 s on one H100 GPU.", "r²SCAN relaxation in a fixed cell, 5 runs (spin-polarised, cell with vacuum): from 45 s (66 atoms, 6 k-points, 6 steps) to 3.3 min (132 atoms, 4 k-points, 8 steps) on 16 vCPUs, summing to 12 min.", "r²SCAN single point, 4 runs (spin-polarised): from 29 s (22 atoms, 54 k-points) to 3.1 min (66 atoms, 9 k-points, cell with vacuum) on 4 vCPUs, summing to 5.0 min.", "r²SCAN single point, 12 runs (spin-polarised): from 21 s (44 atoms, 36 k-points) to 9.7 min (66 atoms, 81 k-points, cell with vacuum) on 16 vCPUs, summing to 27 min.", "r²SCAN single point with band energies, 3 runs (9 k-points, spin-polarised, cell with vacuum): from 2.3 min (110 atoms, bands at 17 k-points) to 12 min (132 atoms, bands at 14 k-points) on 16 vCPUs, summing to 17 min.", "r²SCAN single point with band energies (22 atoms, 3×3×3 k-mesh, bands at 1 k-point, spin-polarised): 24 s on 4 vCPUs (Intel Xeon).", "HSE06 single point with band energies (22 atoms, 3×3×3 k-mesh, bands at 2 k-points, spin-polarised): 44 s on 16 vCPUs (AMD EPYC).", "HSE06 single point, 3 runs (4 k-points, spin-polarised, cell with vacuum): from 2.2 min (66 atoms) to 4.1 min (88 atoms) on 16 vCPUs, summing to 9.1 min.", "Together these used 21 vCPU-hours and 6 s of an H100.", "These runs were for 4 cuts of its faces together."]}}